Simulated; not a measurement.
{"formula": "HfAuIn", "space_group": "I4/mmm", "property": "relaxed structure and formation energy", "method": {"name": "r²SCAN", "program": "our DFT code", "known_error": "On alloys and other crystals with few anions or none in our tests, it missed measured formation enthalpies by 0.05 eV per atom and volumes by 1.5% on average. Its competing phases and elements may have used any of our builds. Put on one zero, their energies agreed within 0.13 meV per atom in nine of ten, but about one magnetic run in fifty ended in another state."}, "notes": ["A learned potential took the relaxation's first steps, and DFT finished it. No distortion of lower symmetry was looked for, except any that an order of spins or orbitals brings, so the crystal may be unstable against one.", "The values with spin–orbit coupling rest on a further run, with no atom moved. All the others leave it out. In our tests on six compounds, our DFT code and VASP differed by 0.01 eV per atom on average in the coupling's effect on the formation energy.", "The hull is built from a list of measured and predicted phases of these elements, in the same method. Most of those were relaxed by a learned potential and then loosely by DFT, which in a few left the potential's cell as it was.", "In our tests the cohesive energies of 22 transition metals missed by 0.4 eV per atom on average, and a compound carries its elements' errors in proportion.", "The states at the Fermi level are averaged over about 0.1 eV.", "The formation energy is relative to hcp Hf, fcc Au and tetragonal In."], "values": {"formation_energy_eV_per_atom": -0.409, "energy_above_hull_meV_per_atom": 105, "cohesive_energy_eV_per_atom": 4.47, "band_gap_eV": 0.0, "states_at_fermi_level_per_eV_per_atom": 0.24, "unenhanced_sommerfeld_coefficient_mJ_per_K2_per_mol_of_atoms": 0.57, "density_g_per_cm3": 12.47, "volume_Å3_per_atom": 21.75, "magnetic_order": "none", "formation_energy_with_spin_orbit_eV_per_atom": -0.425, "band_gap_with_spin_orbit_eV": 0.0, "states_at_fermi_level_with_spin_orbit_per_eV_per_atom": 0.24, "dimensions_of_bonding": 3, "is_polar": false, "nearest_neighbours_Å": {"In–In": 2.8, "Hf–Au": 2.87}, "neighbours": {"Hf": "5 Au (4 at 2.87 and 1 at 3.48 Å), 8 Hf (4 at 3.06 and 4 at 3.40 Å) and 1 In at 3.30 Å", "Au": "5 Hf (4 at 2.87 and 1 at 3.48 Å), 4 In at 2.96 Å and 4 Au at 3.40 Å", "In": "5 In (1 at 2.80 and 4 at 3.40 Å), 4 Au at 2.96 Å and 1 Hf at 3.30 Å"}, "lowest_mixture_of_other_formulas": [{"formula": "Hf2Au2In", "space_group": "P4_2/mnm", "share_of_atoms": 0.729, "formation_energy_eV_per_atom": -0.519, "structure_is_from": "OQMD"}, {"formula": "Hf2In5", "space_group": "P4/mbm", "share_of_atoms": 0.146, "formation_energy_eV_per_atom": -0.251, "structure_is_from": "the Materials Project"}, {"formula": "AuIn2", "space_group": "Fm-3m", "share_of_atoms": 0.125, "formation_energy_eV_per_atom": -0.312, "structure_is_from": "the Materials Project"}], "energy_above_that_mixture_meV_per_atom": 45}, "structure": {"cell": {"a": 3.399, "c": 22.591}, "sites": [["Hf", "4e", 0, 0, 0.2079], ["Au", "4e", 0, 0, 0.3618], ["In", "4e", 0, 0, 0.0621]], "relaxed_in": "r²SCAN", "before_relaxation": {"source": "a calculated one from the Alexandria database", "space_group": "I4/mmm", "cell": {"a": 3.422, "c": 22.822}, "sites": [["Hf", "4e", 0, 0, 0.2083], ["Au", "4e", 0, 0, 0.3608], ["In", "4e", 0, 0, 0.062]]}}, "notes_on_the_results": {"notes": ["The crystal lies 105 meV per atom above another structure of this formula, one built by analogy with a form of ZrAuIn, in space group F-43m. That structure has a formation energy of −0.514 eV per atom and 22.1 Å³ per atom, and is listed with 3 atoms in its primitive cell. On its own mesh of k-points, that structure's gap is 0.5 eV in r²SCAN (a full calculation, which looks between those k-points, may find it up to 1 eV narrower, or closed).", "No lower state came from starting with parallel spins."]}, "run_times": {"relaxation_and_ground_state": ["The learned potential PET-MAD, first guess at the structure, which DFT may not use (6 atoms): 9 s on 4 vCPUs (Intel Xeon).", "Our DFT code, r²SCAN single point, 5 runs (6 atoms): from 14 s (256 k-points, light settings) to 24 s (675 k-points) on 4 vCPUs (Intel Xeon), summing to 87 s.", "Our DFT code, r²SCAN relaxation (6 atoms, 288 k-points, 6 steps): 36 s on 4 vCPUs (Intel Xeon).", "Our DFT code, r²SCAN single point with band energies (6 atoms, 324 k-points, bands at 157 k-points): 40 s on 4 vCPUs (Intel Xeon).", "Our DFT code, r²SCAN single point with density of states (6 atoms, 144 k-points, 1,152-point k-mesh for the density of states): 26 s on 4 vCPUs (Intel Xeon).", "Our DFT code, r²SCAN+SOC single point with density of states (6 atoms, 144 k-points, 1,152-point k-mesh for the density of states): 9 s on 16 vCPUs (AMD EPYC).", "Together these used 16 vCPU-minutes."]}}